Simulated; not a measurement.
{"material": "amorphous SiO₂/largely crystalline HfO₂ with an oxide layer of 50% Po and 50% Ta", "family": "dipole layers between amorphous silica and largely crystalline hafnia", "design": {"dopant": "Po", "codopant": "Ta", "share": 50}, "added_cations_1e14_per_cm2": {"Po": 3.63, "Ta": 3.63}, "method": "Learned potentials made this structure. NEP89 quenched the two films, and PET-MAD relaxed them, and then, with every mass set to 25 u, melted the middle of the stack at 5000 K, held it at 3200 K for 4.5 ps, cooled it to 1400 K in 9 ps and then to 100 K, and relaxed it. r²SCAN at 500 eV (PAW, Γ point, dipole correction) then relaxed it for up to 12 steps, towards 0.12 eV/Å. Atoms tagged 0 stayed where the potentials put them, and those tagged 2 moved as one body. The undoped stacks' and crystalline oxides' values were calculated beforehand in the DFT code, with the same PAW files. A threshold shift is the vacuum step of a blank, which is the same stack with a layer of HfO₂, less this stack's.", "check_against_measurements": "This method missed its check: for six elements, differences between mean shifts were 0.32 V off, where 0.25 was allowed and predicting no change gives 0.44. That supports a large change's direction, and not its size. The other quantities are unchecked. No measured shift was compared for Po.", "limits": "There is no silicon channel, gate metal or fixed charge, and the layer was put at the interface by hand. The potentials have no explicit long-range electrostatics. PET-MAD's energies favour large dipoles more than r²SCAN's do, so it probably exaggerates differences between layers. The slab's free faces can set its gap. The melt's height is fixed by an assumed volume for each oxide, which the added thickness mostly repeats.", "note": "This is one small glass. Its step scatters from glass to glass by 0.6 to 1.2 V, depending on the layer, so only the mean of many is a prediction. A state's shares are as the DFT code divides it among the atoms, and another division would give other shares.", "zero_of_the_shifts": "The blank only adds HfO₂ to HfO₂, which should shift nothing, yet its vacuum step lies 0.26 ± 0.05 V from that of the stack with no layer, for an unknown cause. So the zero of these shifts is unsure by about that much, and those from the blank were mostly more negative than the measured ones.", "threshold_shift_of_all_cells_V": {"mean": -0.796, "standard_error": 0.076, "cells": 125, "mean_from_the_stack_with_no_layer": -0.512}, "r2SCAN": {"vacuum_step_hafnia_less_silica_eV": -1.542, "slab_gap_eV": 3.167, "highest_filled_state_shares": {"Si": 0.0, "O": 0.94, "Hf": 0.05, "Po": 0.0, "Ta": 0.0}, "lowest_empty_state_shares": {"Si": 0.02, "O": 0.47, "Hf": 0.01, "Po": 0.48, "Ta": 0.03}, "threshold_shift_V": 0.146, "largest_force_left_eV_per_angstrom": 0.082, "dopants": {"Po": {"effective_coordination_number": 3.99, "oxygen_bond_angstrom": 2.112, "share_of_its_oxygens_on_Si": 0.27, "share_of_its_oxygens_on_Hf": 0.47}, "Ta": {"effective_coordination_number": 5.22, "oxygen_bond_angstrom": 1.942, "share_of_its_oxygens_on_Si": 0.19, "share_of_its_oxygens_on_Hf": 0.57}}, "Si_O_Si_bridges": 43, "oxygens_on_one_Si": 10, "O_O_bonds": 0}, "structure_from_the_learned_potentials": {"cell_angstrom": [10.5, 10.5, 29.0], "elements": "Si O O Si O O O O O O O O O O Si O O O O Si O Si O Si O O O Si O O Si O Si Si O O O O O Si O O Si Si Si Si Si O O O O O O Si Si O O O Si Si Si Si O O O O O O Si Si O O O O Hf O O Hf Hf O O Hf O O O O O Hf Hf O O Hf Hf O O Hf O O O O O Hf O O O Hf Hf Hf O O Hf O O O Hf O O O O O O O O Hf O Hf Hf Hf Hf O O O O O O O O Hf Hf Hf Hf O O O O O O Po O Po Ta Ta O Ta O O O O O O Ta O O O O Po O Po O O", "tags": "10011111001101001000000010101101100110010001010000011001001111001111100122122122222111111222112121112121222112121222112211221121211122121222111111111111111111111111111111", "positions_angstrom": [[6.116, 5.508, 9.759], [6.033, 1.217, 6.246], [3.886, 8.082, 8.562], [5.578, 6.554, 12.424], [1.134, 3.537, 11.454], [0.96, 6.186, 11.698], [9.247, 0.426, 10.303], [6.784, 4.106, 10.266], [4.447, 2.524, 7.973], [1.002, 2.716, 5.209], [6.884, 5.763, 13.008], [8.193, 2.299, 11.685], [8.086, 0.843, 7.932], [1.724, 7.95, 9.813], [3.244, 1.565, 8.502], [6.092, 9.52, 7.778], [4.452, 10.412, 12.71], [9.304, 9.105, 7.981], [6.905, 5.936, 5.975], [1.547, 9.244, 5.813], [5.449, 5.414, 8.225], [9.769, 4.477, 8.442], [0.288, 3.91, 7.342], [2.596, 6.413, 5.936], [6.909, 0.107, 11.885], [10.462, 9.365, 5.534], [7.653, 9.12, 9.776], [6.982, 0.121, 6.948], [4.446, 6.303, 13.573], [5.094, 5.914, 10.991], [2.14, 1.703, 5.824], [9.221, 4.631, 11.519], [4.4, 7.175, 14.982], [4.805, 9.402, 8.749], [7.857, 9.764, 5.88], [8.989, 3.316, 9.262], [0.65, 8.704, 12.174], [8.753, 5.523, 7.752], [1.642, 5.239, 5.338], [2.331, 2.462, 11.42], [5.622, 3.816, 6.073], [9.032, 7.354, 5.917], [8.516, 5.862, 6.188], [8.424, 0.686, 11.732], [4.952, 2.414, 6.422], [8.23, 7.801, 10.518], [9.152, 8.893, 6.346], [4.192, 6.049, 5.916], [2.104, 0.169, 5.272], [2.278, 7.878, 5.231], [9.487, 4.816, 5.327], [2.738, 2.033, 9.931], [9.768, 7.519, 10.139], [5.515, 5.344, 6.589], [2.284, 7.912, 8.313], [6.228, 2.187, 17.834], [2.138, 6.531, 7.491], [2.01, 1.713, 7.46], [8.627, 10.179, 9.006], [0.66, 7.629, 10.975], [0.302, 4.858, 11.088], [8.251, 3.565, 10.696], [3.814, 0.082, 8.34], [1.738, 9.137, 7.416], [0.291, 5.13, 9.5], [6.734, 3.307, 15.129], [7.284, 6.626, 9.933], [1.751, 1.132, 12.156], [5.6, 9.687, 11.806], [0.465, 4.179, 5.752], [3.65, 2.209, 5.474], [3.195, 1.592, 14.567], [7.0, 10.121, 23.724], [1.752, 3.11, 23.742], [1.971, 8.412, 19.597], [1.752, 10.115, 23.73], [4.195, 6.607, 23.791], [1.89, 4.935, 19.727], [5.624, 3.11, 22.25], [9.439, 3.114, 23.788], [6.999, 3.118, 23.718], [0.379, 10.116, 22.258], [9.441, 6.617, 23.782], [1.172, 6.59, 16.081], [0.562, 10.139, 20.126], [3.516, 1.443, 18.071], [9.046, 2.279, 16.483], [4.566, 3.29, 18.425], [10.182, 2.998, 18.07], [1.752, 6.617, 23.74], [4.195, 3.105, 23.786], [0.381, 3.117, 22.267], [4.497, 6.724, 18.316], [9.03, 1.729, 19.176], [9.764, 4.865, 21.972], [9.668, 10.249, 18.568], [1.788, 8.363, 21.778], [3.078, 10.014, 19.872], [0.62, 8.815, 17.877], [0.64, 6.618, 20.062], [7.036, 8.365, 21.773], [7.079, 4.973, 19.674], [9.763, 8.366, 21.966], [8.428, 9.927, 20.066], [1.791, 4.868, 21.785], [8.294, 8.366, 23.355], [3.044, 1.358, 23.363], [7.109, 1.172, 19.572], [9.604, 6.708, 13.887], [7.038, 4.873, 21.769], [7.082, 8.452, 19.622], [4.195, 10.108, 23.788], [5.747, 4.996, 18.206], [9.441, 10.116, 23.781], [8.291, 1.365, 23.352], [7.035, 1.366, 21.766], [3.24, 3.116, 19.938], [3.24, 4.919, 18.157], [9.763, 1.368, 21.968], [4.508, 1.358, 21.967], [3.187, 6.73, 19.876], [5.899, 8.192, 17.964], [4.513, 4.862, 21.975], [3.044, 8.357, 23.364], [6.082, 3.095, 20.092], [6.997, 9.103, 16.336], [8.291, 4.865, 23.355], [2.176, 1.24, 19.747], [5.625, 10.111, 22.256], [0.663, 3.175, 20.038], [8.692, 4.444, 18.517], [8.281, 6.675, 19.637], [1.788, 1.37, 21.778], [4.512, 8.359, 21.973], [5.846, 6.674, 20.12], [7.001, 6.616, 23.734], [7.663, 0.171, 17.699], [0.382, 6.616, 22.263], [5.63, 6.612, 22.261], [3.047, 4.858, 23.368], [2.226, 4.898, 16.34], [3.005, 8.072, 17.724], [3.161, 8.224, 14.884], [5.903, 10.134, 20.103], [5.081, 9.631, 10.298], [5.76, 7.948, 15.25], [2.49, 4.449, 14.379], [8.346, 5.26, 14.398], [2.18, 10.37, 15.997], [4.183, 3.46, 14.063], [9.53, 8.701, 13.537], [7.222, 1.907, 16.224], [8.086, 6.095, 16.268], [1.674, 8.403, 16.236], [6.519, 0.367, 15.424], [3.669, 3.049, 12.109], [0.519, 8.941, 14.802], [9.266, 0.084, 12.958], [8.516, 8.46, 17.868], [0.929, 1.207, 18.035], [2.46, 1.64, 16.517], [0.767, 4.795, 17.977], [3.81, 3.204, 16.364], [4.046, 6.131, 16.178], [8.339, 8.123, 12.095], [9.447, 6.479, 17.916], [1.177, 3.033, 16.349], [2.568, 10.318, 13.476], [5.743, 8.15, 12.287], [8.406, 8.893, 15.001]]}, "structure_after_r2SCAN": {"cell_angstrom": [10.5, 10.5, 29.0], "elements": "Si O O Si O O O O O O O O O O Si O O O O Si O Si O Si O O O Si O O Si O Si Si O O O O O Si O O Si Si Si Si Si O O O O O O Si Si O O O Si Si Si Si O O O O O O Si Si O O O O Hf O O Hf Hf O O Hf O O O O O Hf Hf O O Hf Hf O O Hf O O O O O Hf O O O Hf Hf Hf O O Hf O O O Hf O O O O O O O O Hf O Hf Hf Hf Hf O O O O O O O O Hf Hf Hf Hf O O O O O O Po O Po Ta Ta O Ta O O O O O O Ta O O O O Po O Po O O", "tags": "10011111001101001000000010101101100110010001010000011001001111001111100122122122222111111222112121112121222112121222112211221121211122121222111111111111111111111111111111", "positions_angstrom": [[6.068, 5.516, 9.759], [6.033, 1.217, 6.246], [3.886, 8.082, 8.562], [5.413, 6.566, 12.425], [1.045, 3.51, 11.42], [0.919, 6.187, 11.703], [9.157, 0.421, 10.33], [6.735, 4.121, 10.276], [4.447, 2.524, 7.973], [1.002, 2.716, 5.209], [6.698, 5.789, 13.061], [8.081, 2.306, 11.667], [8.086, 0.843, 7.932], [1.693, 7.954, 9.815], [3.244, 1.565, 8.502], [6.092, 9.52, 7.778], [4.216, 10.357, 12.678], [9.304, 9.105, 7.981], [6.905, 5.936, 5.975], [1.547, 9.244, 5.813], [5.449, 5.414, 8.225], [9.769, 4.477, 8.442], [0.288, 3.91, 7.342], [2.596, 6.413, 5.936], [6.764, 0.123, 11.935], [10.462, 9.365, 5.534], [7.612, 9.122, 9.746], [6.982, 0.121, 6.948], [4.201, 6.272, 13.494], [5.023, 5.935, 10.962], [2.14, 1.703, 5.824], [9.168, 4.634, 11.523], [4.057, 7.134, 14.906], [4.805, 9.402, 8.749], [7.857, 9.764, 5.88], [8.963, 3.327, 9.264], [0.564, 8.703, 12.199], [8.753, 5.523, 7.752], [1.642, 5.239, 5.338], [2.221, 2.414, 11.388], [5.622, 3.816, 6.073], [9.032, 7.354, 5.917], [8.516, 5.862, 6.188], [8.285, 0.692, 11.727], [4.952, 2.414, 6.422], [8.173, 7.8, 10.485], [9.152, 8.893, 6.346], [4.192, 6.049, 5.916], [2.104, 0.169, 5.272], [2.278, 7.878, 5.231], [9.487, 4.816, 5.327], [2.712, 2.017, 9.921], [9.723, 7.528, 10.163], [5.515, 5.344, 6.589], [2.284, 7.912, 8.313], [5.731, 2.101, 17.774], [2.138, 6.531, 7.491], [2.01, 1.713, 7.46], [8.608, 10.175, 9.001], [0.624, 7.634, 10.984], [0.252, 4.862, 11.092], [8.204, 3.576, 10.685], [3.814, 0.082, 8.34], [1.738, 9.137, 7.416], [0.263, 5.149, 9.506], [6.15, 3.132, 15.084], [7.24, 6.623, 9.907], [1.596, 1.07, 12.056], [5.453, 9.692, 11.841], [0.465, 4.179, 5.752], [3.65, 2.209, 5.474], [2.852, 1.624, 14.538], [6.492, 10.133, 23.656], [1.244, 3.122, 23.673], [1.568, 8.458, 19.552], [1.244, 10.126, 23.661], [3.688, 6.619, 23.722], [1.47, 4.903, 19.659], [5.116, 3.122, 22.181], [8.932, 3.126, 23.719], [6.492, 3.129, 23.649], [-0.129, 10.127, 22.189], [8.933, 6.629, 23.713], [0.811, 6.622, 16.089], [0.099, 10.148, 20.063], [3.04, 1.487, 18.06], [8.558, 2.35, 16.396], [4.141, 3.289, 18.392], [9.705, 2.996, 17.97], [1.244, 6.629, 23.671], [3.688, 3.117, 23.717], [-0.126, 3.128, 22.198], [4.09, 6.711, 18.274], [8.571, 1.729, 19.074], [9.257, 4.877, 21.904], [9.231, 10.248, 18.514], [1.28, 8.374, 21.709], [2.616, 10.065, 19.846], [0.242, 8.805, 17.833], [0.114, 6.624, 19.918], [6.528, 8.376, 21.704], [6.646, 4.985, 19.616], [9.255, 8.378, 21.898], [7.958, 9.974, 20.016], [1.283, 4.879, 21.716], [7.786, 8.377, 23.286], [2.536, 1.369, 23.294], [6.653, 1.161, 19.522], [9.478, 6.71, 13.85], [6.53, 4.884, 21.7], [6.653, 8.454, 19.569], [3.687, 10.119, 23.72], [5.339, 4.978, 18.13], [8.933, 10.127, 23.712], [7.783, 1.377, 23.283], [6.527, 1.378, 21.698], [2.777, 3.158, 19.904], [2.821, 4.928, 18.103], [9.256, 1.38, 21.899], [4.0, 1.37, 21.898], [2.698, 6.721, 19.818], [5.529, 8.143, 17.89], [4.005, 4.873, 21.906], [2.536, 8.369, 23.295], [5.624, 3.109, 20.017], [6.68, 9.008, 16.267], [7.784, 4.877, 23.286], [1.678, 1.28, 19.686], [5.118, 10.123, 22.187], [0.199, 3.162, 19.954], [8.297, 4.479, 18.529], [7.835, 6.684, 19.663], [1.28, 1.382, 21.71], [4.004, 8.371, 21.904], [5.365, 6.67, 20.045], [6.493, 6.628, 23.665], [7.262, 0.153, 17.597], [-0.126, 6.628, 22.194], [5.122, 6.623, 22.192], [2.539, 4.87, 23.3], [1.82, 4.897, 16.265], [2.668, 8.121, 17.702], [2.808, 8.169, 14.791], [5.441, 10.129, 20.013], [5.058, 9.62, 10.299], [5.419, 7.896, 15.198], [2.133, 4.479, 14.33], [8.189, 5.33, 14.398], [1.978, 10.347, 16.024], [3.869, 3.515, 14.075], [9.325, 8.708, 13.528], [6.757, 1.796, 16.178], [7.871, 6.152, 16.19], [1.371, 8.42, 16.218], [6.144, 0.235, 15.335], [3.533, 2.976, 12.141], [0.254, 9.063, 14.809], [9.126, 0.094, 12.962], [8.158, 8.458, 17.892], [0.464, 1.206, 17.941], [2.064, 1.658, 16.453], [0.331, 4.8, 17.907], [3.391, 3.217, 16.342], [3.676, 6.104, 16.112], [8.193, 8.118, 12.064], [9.18, 6.496, 18.078], [0.756, 3.036, 16.259], [2.333, 10.298, 13.425], [5.589, 8.159, 12.331], [8.121, 8.832, 14.93]]}, "run_times": ["melt and quench of 2 cells with the learned potential PET-MAD, 64 runs (170 atoms): 2,126 to 9,686 s each on 4 vCPUs (AMD EPYC, Intel Xeon).", "r²SCAN relaxation, 126 runs (170 atoms): 477 to 2,727 s each on 16 vCPUs (AMD EPYC, Intel Xeon).", "HSE06 single point, 4 runs (170 atoms): 732 to 1,342 s each on 16 vCPUs (AMD EPYC, Intel Xeon)."]}